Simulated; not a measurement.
{"formula": "Mg3BN3", "space_group": "P6_3/mmc", "property": "infrared spectrum", "method": {"name": "r²SCAN, from the harmonic vibrations at Γ and the Born charges", "program": "dft", "known_error": "In our tests of r²SCAN on 200 measured infrared and Raman lines of 41 crystals, half of the frequencies were within 1.6% and nine in ten within 7%, soft ones worst, but no intensity was compared with a measurement."}, "notes": ["By symmetry, the optical modes are 2A1g + 2E1g + 4E2g, seen in Raman spectra alone; 4A2u + 4E1u, seen in infrared spectra alone; and 4B1g + 3B2u + 3E2u, seen in neither.", "The lines are at their harmonic, transverse frequencies. Stability away from Γ wasn't calculated. Only some are described one by one, mostly the strongest. Intensities are areas, averaged over directions and for a mole of the formula as it's written. A relative one has the largest as 100, and is null where symmetry forbids the line. Brackets give the direction of the field that is absorbed. Only the main shares of the kinetic energy are given. A line with no motion named may still stretch bonds.", "The remaining notes are on the crystal's structure and ground state.", "The gap in r²SCAN is typically 20 to 30% too narrow, by our tests."], "caution": "The crystal's structure or ground state is in some doubt; see the notes after the results.", "structure": {"cell": {"a": 3.535, "c": 16.005}, "sites": [["Mg", "2b", 0, 0, 0.25], ["Mg", "4f", "1/3", "2/3", 0.1227], ["B", "2a", 0, 0, 0], ["N", "2c", "1/3", "2/3", 0.25], ["N", "4e", 0, 0, 0.0837]], "relaxed_in": "r²SCAN", "starting_structure": "a measured one from the Crystallography Open Database"}, "values": {"infrared_active_lines": 8, "strongest_line_cm-1": 1784, "its_intensity_km_per_mol": 1665, "total_intensity_km_per_mol": 5203, "highest_polar_longitudinal_frequency_cm-1": 1848, "lines": [{"frequency_cm-1": 53, "symmetry": "E2g", "relative_intensity": null, "raman_active": true, "kinetic_energy": "Mg 62%, N 38%"}, {"frequency_cm-1": 187, "symmetry": "A2u (∥ c)", "relative_intensity": 26, "raman_active": false, "kinetic_energy": "Mg 60%, N 30%"}, {"frequency_cm-1": 381, "symmetry": "E1u (⊥ c)", "relative_intensity": 48, "raman_active": false, "kinetic_energy": "Mg 48%, B 27%, N 25%", "motion": "stretches Mg–N"}, {"frequency_cm-1": 423, "symmetry": "A2u (∥ c)", "relative_intensity": 12, "raman_active": false, "kinetic_energy": "Mg 70%, N 23%"}, {"frequency_cm-1": 575, "symmetry": "E1u (⊥ c)", "relative_intensity": 59, "raman_active": false, "kinetic_energy": "N 66%, Mg 34%", "motion": "stretches Mg–N"}, {"frequency_cm-1": 613, "symmetry": "E1u (⊥ c)", "relative_intensity": 22, "raman_active": false, "kinetic_energy": "B 59%, N 39%", "motion": "bends BN₂ groups"}, {"frequency_cm-1": 640, "symmetry": "A2u (∥ c)", "relative_intensity": 46, "raman_active": false, "kinetic_energy": "N 87%", "motion": "stretches Mg–N"}, {"frequency_cm-1": 1784, "symmetry": "A2u (∥ c)", "relative_intensity": 100, "raman_active": false, "kinetic_energy": "B 73%, N 27%", "motion": "stretches B–N antisymmetrically"}, {"frequency_cm-1": 1848, "symmetry": "B2u", "relative_intensity": null, "raman_active": false, "kinetic_energy": "B 71%, N 29%", "motion": "stretches B–N antisymmetrically"}], "all_absorbing_lines_cm-1": [187, 227, 381, 423, 575, 613, 640, 1784], "their_relative_intensities": [26, 0, 48, 12, 59, 22, 46, 100]}, "ground_state": {"method": "r²SCAN", "program": "dft", "energy_above_hull_meV_per_atom": 16, "magnetic_order": "none"}, "notes_on_the_results": {"notes": ["The Born charges, as means over directions and each element's atoms, are 1.85 for Mg, 0.98 for B and −2.18 for N.", "The remaining notes are on the crystal's structure and ground state.", "Only estimates put some other structures of this formula higher, so one may still be lower. They rest partly on a stored DFT result in the DFT code's r²SCAN+rVV10, shifted by a fit to the scale of the DFT code's r²SCAN, and partly on a structure that a learned potential relaxed, and DFT didn't."]}, "run_times": {"this_property": ["r²SCAN DFPT Γ-point phonons, permittivity and Born charges with their ground state (14 atoms, 128 k-points, 128-point k-mesh for the field's response in a reduced basis): 3.0 min on 16 vCPUs (Intel Xeon)."]}}